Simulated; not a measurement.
{"formula": "BiGaO2S", "space_group": "P4mm", "property": "effective masses", "method": {"name": "r²SCAN without spin–orbit coupling or phonons, as the bare bands' conductivity masses, averaged over each edge's carriers at 300 K", "program": "The DFT code and BoltzTraP2 26.3.1", "known_error": "In our tests against HSE06 with spin–orbit coupling, r²SCAN's mean masses were 8% off for the electrons of 12 semiconductors and 13% off for the holes of nine, which were mostly too light."}, "notes": ["A carrier's mass is the harmonic mean over directions.", "The distance to the next band is the least at one k-point, among the states within 0.1 eV of the edge.", "Spin–orbit coupling on its heavy atoms can change the masses markedly."], "caution": "The crystal's structure or ground state is in some doubt; see the notes after the results.", "values": {"electron_mass_mₑ": 0.32, "electron_masses_by_direction_mₑ": {"in the ab plane": 0.3, "along c": 0.37}, "electron_density_of_states_mass_mₑ": 0.32, "effective_density_of_conduction_states_at_300_K_per_cm3": 4.6e+18, "conduction_bottom_at": "Γ", "distance_to_the_next_conduction_band_eV": 1.58, "hole_mass_mₑ": 0.9, "hole_masses_by_direction_mₑ": {"in the ab plane": 0.69, "along c": 2.4}, "hole_density_of_states_mass_mₑ": 1.7, "effective_density_of_valence_states_at_300_K_per_cm3": 5.7e+19, "valence_top_at": "X", "distance_to_the_next_valence_band_eV": 0.35}, "structure": {"cell": {"a": 3.781, "c": 5.647}, "sites": [["Bi", "1a", 0, 0, 0], ["Ga", "1b", 0.5, 0.5, 0.3658], ["O", "2c", 0.5, 0, 0.246], ["S", "1b", 0.5, 0.5, 0.7605]], "relaxed_in": "r²SCAN", "starting_structure": "a calculated one from the Open Quantum Materials Database"}, "ground_state": {"method": "r²SCAN", "program": "dft", "energy_above_hull_meV_per_atom": 73, "magnetic_order": "none"}, "notes_on_the_results": {"notes": ["The remaining notes are on the crystal's structure and ground state.", "Spin–orbit coupling narrows the gap in r²SCAN little, if at all. In our tests on such compounds of Pb, Bi or Po, that gap was typically 20 to 30% narrower than HSE06's, which may itself be too wide."]}, "run_times": {"this_property": ["r²SCAN single point with band energies, 6 runs (5 atoms, 100 k-points): from 4 s (bands at 75 k-points) to 10 s (bands at 320 k-points) on 4 vCPUs (AMD EPYC), summing to 41 s.", "BoltzTraP2, band interpolation and Boltzmann transport (5 atoms, 3 bands, 700 irreducible k-points): 48 s on 4 vCPUs (AMD EPYC).", "Together these used 5.9 vCPU-minutes."]}}